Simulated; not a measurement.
{"material": "amorphous Ta₂Ti₂O₉ on 4H-SiC", "family": "amorphous insulators on GaN and silicon carbide", "design": {"channel": "4H-SiC", "host": "Ti", "guest": "Ta", "share": 0.5, "nitrogen": 0}, "what": "one cell of amorphous Ta₂Ti₂O₉", "formula": "Ta16Ti16O72", "method": "Quenched from the melt with the learned potential PET-MAD, which also gave the vibrations, and relaxed with its cell in r²SCAN (our DFT code). The gap with vibrations is from one snapshot, so its difference from the gap at rest is noisy. A gap is at Γ. It passes over one filled level for every 20 anions, and up to as many empty ones that are spread over fewer than ten atoms. The optical permittivity is from r²SCAN in VASP.", "check_against_measurements": {"summary": "Barriers for holes were compared with 18 photoemission values from three groups, mostly of simple oxides on GaN. A change of insulator within one group's values was 0.63 eV off, against 1.03 eV for predicting no change, but among the metal oxides alone it was hardly better than predicting no change. Barriers for electrons failed the same check (1.6 eV off, no better than no change), and oxynitrides, the interface's own dipole and the other properties are unchecked.", "properties": {"barrier for holes": {"bar": "missed, with an error in a change of 0.63 eV, where 0.5 was allowed and predicting no change gives 1.03", "least_change_taken_as_resolved": "0.65 eV"}}, "failed": {"barrier for electrons": "an error in a change of 1.63 eV, against a bar of 0.50 and 1.60 for predicting no change"}}, "known_limit": "Against 12 measured cases on GaN and SiC, ten of this method's conduction edges were within about 0.8 eV, as often high as low. MgO's was about 3 eV too low, and that of an oxide of Al and Ti 1.5 eV too high. So a change in the barrier for electrons between insulators was no better than predicting none.", "caveats": ["By our own rule, a cell is partly crystallised if its cations' strongest Bragg peak is over half a perfect crystal's. Glassy ones have 0.15 to 0.4 of it, and some lie between.", "The hybrid's gaps of these glasses can miss those of real films by about 2 eV either way. Silica's is 9.9 eV against a measured 8.9 (Afanas'ev and Stesmans, 2000), and MgO's barriers on GaN are 2.3 eV for holes and 0.1 for electrons, against a measured 1.2 and 2.8 (Supardan and colleagues, 2019)."], "quench_ps": 14.1, "partly_crystallised": false, "density_g_cm3": 5.297, "optical_permittivity_zz": 4.224, "gap_ev": {"r2scan": 3.501, "hse06": 4.57, "dielectric_dependent_pbe0": 5.208, "dielectric_dependent_pbe0_with_vibrations": 5.179}, "cations": {"Ta": {"anions_around": 5.562, "median_bond_angstrom": 1.939}, "Ti": {"anions_around": 5.062, "median_bond_angstrom": 1.898}}, "largest_force_left_ev_angstrom": 0.026, "structure_from_learned_potential": {"lattice_angstrom": [[11.481, 0.0, 0.0], [0.0, 11.481, 0.0], [0.0, 0.0, 11.481]], "sites_fractional": [["O", 0.0745, 0.5299, 0.646], ["Ta", 0.3904, 0.986, 0.3298], ["Ti", 0.2361, 0.936, 0.1121], ["O", 0.3443, 0.578, 0.5542], ["Ta", 0.5449, 0.218, 0.3272], ["O", 0.1521, 0.4388, 0.194], ["O", 0.9572, 0.1227, 0.3447], ["Ta", 0.0279, 0.2038, 0.4758], ["O", 0.285, 0.6606, 0.2425], ["O", 0.9098, 0.8788, 0.6612], ["Ti", 0.1451, 0.6772, 0.3162], ["O", 0.0068, 0.6891, 0.2312], ["O", 0.7151, 0.5043, 0.1924], ["O", 0.3303, 0.0497, 0.0274], ["O", 0.1316, 0.5912, 0.4455], ["Ti", 0.2113, 0.6992, 0.9272], ["O", 0.4888, 0.0802, 0.2187], ["O", 0.7133, 0.7385, 0.5976], ["Ti", 0.2151, 0.9449, 0.5822], ["O", 0.112, 0.0409, 0.4997], ["O", 0.538, 0.3679, 0.3914], ["Ta", 0.433, 0.1676, 0.0726], ["O", 0.1616, 0.5789, 0.0061], ["O", 0.6434, 0.665, 0.9842], ["O", 0.8171, 0.74, 0.8225], ["O", 0.9287, 0.9172, 0.4147], ["O", 0.0605, 0.9693, 0.8016], ["O", 0.0402, 0.2782, 0.0786], ["O", 0.9583, 0.2044, 0.8505], ["O", 0.7652, 0.7193, 0.3376], ["Ti", 0.1131, 0.2934, 0.7909], ["Ti", 0.4254, 0.6955, 0.18], ["Ti", 0.0689, 0.4468, 0.0529], ["O", 0.0784, 0.4047, 0.8903], ["O", 0.9706, 0.3557, 0.4873], ["O", 0.4862, 0.624, 0.3351], ["O", 0.5754, 0.7744, 0.1804], ["Ti", 0.992, 0.8148, 0.1149], ["O", 0.6866, 0.9201, 0.9635], ["Ta", 0.8731, 0.1649, 0.7057], ["O", 0.8704, 0.1189, 0.5446], ["O", 0.1784, 0.7897, 0.6067], ["O", 0.3376, 0.2537, 0.1901], ["O", 0.4796, 0.5435, 0.1172], ["O", 0.5608, 0.2879, 0.1659], ["Ti", 0.0121, 0.1537, 0.9992], ["Ta", 0.7293, 0.0891, 0.9528], ["O", 0.3857, 0.4893, 0.8728], ["O", 0.2741, 0.0142, 0.7134], ["Ti", 0.9619, 0.8323, 0.8142], ["Ta", 0.4521, 0.5112, 0.4394], ["O", 0.689, 0.1631, 0.3712], ["Ti", 0.3891, 0.347, 0.8122], ["Ti", 0.0687, 0.9647, 0.3468], ["O", 0.0697, 0.7313, 0.8455], ["Ta", 0.6731, 0.5956, 0.6647], ["O", 0.2568, 0.3305, 0.7272], ["O", 0.3977, 0.2638, 0.9462], ["Ti", 0.5953, 0.4381, 0.1146], ["O", 0.5174, 0.8904, 0.3694], ["O", 0.7742, 0.2864, 0.6979], ["O", 0.2586, 0.8715, 0.9251], ["O", 0.8175, 0.5251, 0.5894], ["O", 0.7814, 0.0577, 0.7948], ["Ti", 0.6731, 0.3564, 0.8154], ["Ta", 0.4984, 0.5972, 0.927], ["O", 0.7498, 0.9697, 0.2463], ["O", 0.0383, 0.217, 0.6526], ["Ta", 0.9597, 0.5234, 0.5171], ["O", 0.5491, 0.6429, 0.7757], ["O", 0.327, 0.9411, 0.4781], ["Ti", 0.2373, 0.3393, 0.2786], ["Ta", 0.8512, 0.5936, 0.2237], ["O", 0.1495, 0.7971, 0.0876], ["Ta", 0.7583, 0.7775, 0.9683], ["Ta", 0.2019, 0.0119, 0.8645], ["Ta", 0.6622, 0.8421, 0.2993], ["O", 0.3884, 0.6987, 0.0011], ["O", 0.9426, 0.6937, 0.5074], ["O", 0.2613, 0.6463, 0.7781], ["O", 0.1566, 0.2499, 0.3872], ["Ta", 0.845, 0.819, 0.5294], ["O", 0.7302, 0.4986, 0.7875], ["O", 0.3243, 0.4307, 0.3719], ["Ti", 0.8081, 0.0463, 0.3823], ["O", 0.8324, 0.7357, 0.1159], ["O", 0.1424, 0.8278, 0.3691], ["O", 0.8616, 0.0981, 0.0441], ["O", 0.2257, 0.0159, 0.2608], ["Ta", 0.2066, 0.6294, 0.6266], ["O", 0.432, 0.1349, 0.413], ["O", 0.9085, 0.5209, 0.3534], ["O", 0.9221, 0.865, 0.9709], ["O", 0.7247, 0.2522, 0.9226], ["O", 0.5734, 0.1092, 0.0067], ["O", 0.5948, 0.4418, 0.9566], ["O", 0.1121, 0.0249, 0.0271], ["O", 0.9998, 0.9372, 0.2029], ["O", 0.5737, 0.5259, 0.5596], ["O", 0.5325, 0.3313, 0.7457], ["O", 0.7233, 0.9272, 0.4603], ["O", 0.9329, 0.5123, 0.1005], ["O", 0.1728, 0.1796, 0.8868], ["O", 0.3654, 0.8683, 0.1914]]}, "structure_after_r2scan": {"lattice_angstrom": [[11.461, -0.069, -0.151], [-0.069, 11.589, -0.364], [-0.151, -0.364, 11.373]], "sites_fractional": [["O", 0.082, 0.531, 0.6438], ["Ta", 0.3921, 0.9961, 0.3303], ["Ti", 0.237, 0.9334, 0.1065], ["O", 0.3511, 0.5719, 0.5593], ["Ta", 0.5521, 0.2229, 0.3291], ["O", 0.1554, 0.447, 0.1938], ["O", 0.9596, 0.1196, 0.3418], ["Ta", 0.0301, 0.2109, 0.4741], ["O", 0.2809, 0.6723, 0.2543], ["O", 0.9075, 0.8801, 0.6618], ["Ti", 0.1443, 0.6864, 0.3291], ["O", 0.0082, 0.6907, 0.2355], ["O", 0.7081, 0.51, 0.1912], ["O", 0.3316, 0.0438, 0.0154], ["O", 0.1366, 0.5924, 0.4474], ["Ti", 0.2058, 0.6965, 0.9275], ["O", 0.482, 0.088, 0.2162], ["O", 0.7161, 0.7404, 0.5909], ["Ti", 0.2162, 0.9399, 0.5685], ["O", 0.1165, 0.0503, 0.4989], ["O", 0.5527, 0.3737, 0.3973], ["Ta", 0.4313, 0.168, 0.0686], ["O", 0.1472, 0.5821, 0.0041], ["O", 0.6345, 0.6721, 0.989], ["O", 0.7996, 0.7298, 0.8127], ["O", 0.9296, 0.9187, 0.4151], ["O", 0.0551, 0.9625, 0.8174], ["O", 0.04, 0.2794, 0.0812], ["O", 0.9606, 0.1954, 0.8488], ["O", 0.7716, 0.7245, 0.3415], ["Ti", 0.1156, 0.2795, 0.7943], ["Ti", 0.4192, 0.6957, 0.1819], ["Ti", 0.0682, 0.4482, 0.0541], ["O", 0.0813, 0.3962, 0.891], ["O", 0.9635, 0.3572, 0.4844], ["O", 0.4875, 0.6258, 0.3425], ["O", 0.5675, 0.7666, 0.1855], ["Ti", 0.9899, 0.8053, 0.1164], ["O", 0.6923, 0.9212, 0.9576], ["Ta", 0.868, 0.1633, 0.7046], ["O", 0.8682, 0.1185, 0.5389], ["O", 0.1961, 0.787, 0.6088], ["O", 0.3202, 0.2497, 0.1753], ["O", 0.4709, 0.5433, 0.1171], ["O", 0.5501, 0.2924, 0.1677], ["Ti", 0.0159, 0.15, 0.0012], ["Ta", 0.7265, 0.0924, 0.9467], ["O", 0.3843, 0.4796, 0.865], ["O", 0.2641, 0.0089, 0.7129], ["Ti", 0.9595, 0.8266, 0.8095], ["Ta", 0.4624, 0.5145, 0.4425], ["O", 0.6961, 0.1636, 0.3648], ["Ti", 0.3941, 0.3346, 0.8056], ["Ti", 0.0683, 0.969, 0.3487], ["O", 0.0672, 0.7253, 0.8284], ["Ta", 0.6853, 0.6087, 0.6784], ["O", 0.2582, 0.3053, 0.7257], ["O", 0.404, 0.2593, 0.9409], ["Ti", 0.5852, 0.4394, 0.1138], ["O", 0.5197, 0.9048, 0.3665], ["O", 0.7771, 0.2877, 0.6983], ["O", 0.252, 0.8647, 0.9255], ["O", 0.8277, 0.5364, 0.6011], ["O", 0.7683, 0.0613, 0.7839], ["Ti", 0.6747, 0.3572, 0.8148], ["Ta", 0.4928, 0.5954, 0.9238], ["O", 0.7472, 0.9605, 0.2437], ["O", 0.0328, 0.2221, 0.6509], ["Ta", 0.9619, 0.5259, 0.5185], ["O", 0.5465, 0.6439, 0.7793], ["O", 0.3372, 0.9537, 0.4816], ["Ti", 0.234, 0.341, 0.2738], ["Ta", 0.85, 0.594, 0.2235], ["O", 0.1478, 0.7956, 0.0858], ["Ta", 0.754, 0.7769, 0.9657], ["Ta", 0.2053, 0.0068, 0.8666], ["Ta", 0.662, 0.8426, 0.3032], ["O", 0.38, 0.6933, 0.0062], ["O", 0.9487, 0.6951, 0.5079], ["O", 0.2698, 0.6443, 0.7849], ["O", 0.1557, 0.2604, 0.3888], ["Ta", 0.8448, 0.8157, 0.5213], ["O", 0.7295, 0.4992, 0.792], ["O", 0.3371, 0.4267, 0.3625], ["Ti", 0.8108, 0.0464, 0.3848], ["O", 0.8298, 0.7303, 0.114], ["O", 0.1443, 0.8385, 0.3919], ["O", 0.8622, 0.0987, 0.0381], ["O", 0.2245, 0.0133, 0.2662], ["Ta", 0.2151, 0.6291, 0.6276], ["O", 0.4405, 0.1473, 0.4164], ["O", 0.907, 0.5217, 0.3511], ["O", 0.9212, 0.8497, 0.9697], ["O", 0.7214, 0.2553, 0.9241], ["O", 0.5742, 0.1083, 0.0072], ["O", 0.5918, 0.4475, 0.9551], ["O", 0.1158, 0.0274, 0.039], ["O", 0.9959, 0.9328, 0.2019], ["O", 0.5846, 0.5364, 0.5665], ["O", 0.5362, 0.3222, 0.738], ["O", 0.7243, 0.9297, 0.4602], ["O", 0.9285, 0.5084, 0.0993], ["O", 0.1714, 0.171, 0.8945], ["O", 0.3658, 0.8725, 0.1894]]}, "run_times": ["r²SCAN and HSE06 on the channel's crystal in our DFT code (8 atoms): 8 s on 16 vCPUs (Intel Xeon).", "melt, quench and vibrations of the glass with PET-MAD, 6 runs (104 atoms): 1,567 to 2,513 s each on 4 vCPUs (AMD EPYC).", "r²SCAN relaxation of the glass in our DFT code, 6 runs (104 atoms): 155 to 322 s each on 16 vCPUs (AMD EPYC, Intel Xeon).", "levels of the glass in our DFT code, once with HSE06 and twice with dielectric-dependent PBE0, 6 runs (104 atoms): 269 to 443 s each on 16 vCPUs (AMD EPYC, Intel Xeon).", "melt and quench of the insulator on the channel with PET-MAD, 10 runs (271 atoms): 1,381 to 6,287 s each on 16 vCPUs (AMD EPYC).", "r²SCAN relaxation of the stack in our DFT code, 10 runs (367 atoms): 197 to 466 s each on 16 vCPUs (AMD EPYC, Intel Xeon)."]}